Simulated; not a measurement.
{"series": "Co(CH2CHCH)(CO)3*, on the clean faces of conductors", "what_changes": "the face", "about": "These values are gathered from the members' own records, and the series may have further members that aren't given here. A pair of members is compared in the methods that have both. The methods disagree on it if two put it in opposite orders, each by more than any stated margin, and it's otherwise too close to tell if one is within that margin. Signs are counted likewise. A percentage is null where the mean size is within the margin. Agreement between methods doesn't show that they're right.", "quantities": [{"quantity": "the energy of Co(solid) + 6 CH4(g) + 3 H2O(g) → Co(CH2CHCH)(CO)3* + 13 H2(g), in eV", "methods_and_checks": ["Plane-wave PAW DFT. rev-vdW-DF2 made the structures and vibrations, from starts that learned potentials proposed, and r²SCAN+rVV10, optB88-vdW and RPBE are single points on those structures. optB88-vdW is close kin to rev-vdW-DF2, so their agreement shows little, and RPBE has no dispersion, so it binds large fragments too weakly. A star marks what is adsorbed. Each fragment is alone in its cell on a clean face, where a film that grows is crowded and rough. Energies are electronic, with no zero-point energy unless they say so. Against 9 binding energies of H, O and small molecules on Ru, Rh and Ir, derived from measurements, the mean absolute error was 0.33 eV (29% of the mean size) in rev-vdW-DF2, 0.49 (43%) in r²SCAN+rVV10, 0.33 (29%) in optB88-vdW and 0.29 (25%) in RPBE. In rev-vdW-DF2, all of them were too strong. RPBE's error is mostly that of NH₃ and two alkanes, which it binds too weakly or not at all. In rev-vdW-DF2, 7 differences between them of over 0.2 eV (0.61 on average) were 25% off, and 100% had the right sign. So rev-vdW-DF2 missed our pass mark (0.2 eV and 25%, with differences under 50% off and 85% right in sign). Trends between faces are barely tested. No measured case had a halogen, a precursor or a large ligand, or was on Mo or a compound. In all 26 whole reactions that were checked against tabulated enthalpies (of metal halides, carbonyls and RuO₄), all four methods put the way from the gaseous precursor to the film too far uphill, by a mean 1.6 to 1.9 eV a molecule (47% to 57% of the mean size). Their spread doesn't show this error, and how it's shared among the steps is unknown."], "members": [{"member": "Co(0001)", "note": "It changes the cell's moment by -2.9 μB in rev-vdW-DF2, but by +0.7 in r²SCAN+rVV10, so their magnetic states may differ.", "rev-vdW-DF2": 6.53, "r²SCAN+rVV10": 7.76, "optB88-vdW": 6.5, "RPBE": 9.62}, {"member": "CoAl(110)", "note": "It has a moment, but r²SCAN+rVV10 would make the whole slab a magnet. So that method ran without spin, and its energy includes rev-vdW-DF2's change with spin, of -0.05 eV. It had the program's warning on its electronic state: unconfirmed state. In DFT 1 of its 4 starts didn't stay whole, and the lowest of those became Co(CH2CHCH)(CO)2* + CO*, so this minimum may be a high and short-lived one, whose energy is no guide to how strongly the face binds it.", "rev-vdW-DF2": 6.06, "r²SCAN+rVV10": 7.1, "optB88-vdW": 5.91, "RPBE": 8.27}, {"member": "CoSi(100)", "rev-vdW-DF2": 6.97, "r²SCAN+rVV10": 8.05, "optB88-vdW": 6.77, "RPBE": 9.38}, {"member": "CoSi₂(110)", "rev-vdW-DF2": 7.25, "r²SCAN+rVV10": 8.11, "optB88-vdW": 7.04, "RPBE": 9.45}, {"member": "CoSi₂(111)", "rev-vdW-DF2": 7.62, "r²SCAN+rVV10": 8.5, "optB88-vdW": 7.44, "RPBE": 9.79}], "agreement": {"margin": 0.05, "all methods but RPBE": {"on_each_member's_sign": {"agree": 5, "disagree": 0}, "on_each_pair's_order": {"agree": 10, "disagree": 0}}, "all methods": {"on_each_member's_sign": {"agree": 5, "disagree": 0}, "on_each_pair's_order": {"agree": 8, "disagree": 2}}, "r²SCAN+rVV10 against rev-vdW-DF2": {"on_each_member's_sign": {"agree": 5, "disagree": 0}, "on_each_pair's_order": {"agree": 10, "disagree": 0}, "mean_difference": 1.02, "mean_absolute_difference_as_percent_of_the_mean_size": 14.8, "mean_absolute_difference_in_changes_between_members_as_percent_of_their_mean_size": 24.5}, "optB88-vdW against rev-vdW-DF2": {"on_each_member's_sign": {"agree": 5, "disagree": 0}, "on_each_pair's_order": {"agree": 10, "disagree": 0}, "mean_difference": -0.154, "mean_absolute_difference_as_percent_of_the_mean_size": 2.2, "mean_absolute_difference_in_changes_between_members_as_percent_of_their_mean_size": 10.7}, "RPBE against rev-vdW-DF2": {"on_each_member's_sign": {"agree": 5, "disagree": 0}, "on_each_pair's_order": {"agree": 8, "disagree": 2}, "mean_difference": 2.42, "mean_absolute_difference_as_percent_of_the_mean_size": 35.1, "mean_absolute_difference_in_changes_between_members_as_percent_of_their_mean_size": 53.4}}}]}